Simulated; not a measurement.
{"formula": "BaNi(PO4)2", "space_group": "P-3", "property": "band gap", "method": {"name": "HSE06, without phonons or spin–orbit coupling, but for the values that name the coupling", "program": "dft", "known_error": "In our tests on eight compounds of Cr, Fe, Co or Ni without moments, HSE06's gap was always wider than the measured one, by 0.5 to 2.3 eV, about as much as it lay above plain r²SCAN's."}, "notes": ["If this gap lies between the filled and the empty d levels of Ni, HSE06 may overstate it, since in pyrite it sets such levels over 1 eV farther apart than GW does (Zhang and Jiang, 2021, Front. Chem. 9, 747972).", "HSE06's band edges were sought on its k-mesh, at points where the ground state's bands lie at or near their edges, and where its own levels pointed to a narrower gap. So a place that symmetry doesn't fix is usually taken from those bands, and is only rough.", "Coordinates of k are in the reciprocal axes of the conventional cell."], "caution": "The crystal's structure or ground state is in some doubt; see the notes after the results.", "structure": {"cell": {"a": 4.729, "c": 7.613}, "sites": [["Ba", "1a", 0, 0, 0], ["Ni", "1b", 0, 0, 0.5], ["P", "2d", "1/3", "2/3", 0.2959], ["O", "2d", "1/3", "2/3", 0.0956], ["O", "6g", 0.0427, 0.3326, 0.3522]], "relaxed_in": "r²SCAN+U (U = 2.4 eV on Ni)", "starting_structure": "a calculated one from the Alexandria database"}, "values": {"band_gap_eV": 2.74, "gap_type": "indirect", "valence_top_at": "near k = (0.48, −0.26, 0.02)", "conduction_bottom_at": "near k = (0.3, −0.06, 0.18)", "least_direct_gap_eV": 2.77, "least_direct_gap_at": "near k = (0.27, −0.12, 0.19)", "band_gap_with_spin_orbit_eV": 2.74}, "ground_state": {"method": "r²SCAN+U", "program": "dft", "energy_above_hull_meV_per_atom": 119, "band_gap_eV": 1.66, "magnetic_order": "none", "kind_of_order_is_decided_in_this_method": false}, "notes_on_the_results": {"notes": ["Spin–orbit coupling doesn't change the gap in r²SCAN on this structure, and so is taken not to change HSE06's.", "The remaining notes are on the crystal's structure and ground state.", "A rougher run with a net moment of 2 μB held in the primitive cell lay 105 meV per atom lower, so a state with moments probably lies lower."]}, "run_times": {"this_property": ["HSE06 single point with band energies (12 atoms, 75 k-points, bands at 6 k-points): 17 s on 16 vCPUs (AMD EPYC).", "r²SCAN single point, 2 runs (12 atoms): 7 s (75 k-points) and 14 s (288 k-points) on 4 vCPUs (AMD EPYC).", "r²SCAN single point with band energies, 3 runs (12 atoms, 75 k-points): from 11 s (bands at 30 k-points) to 19 s (bands at 90 k-points) on 4 vCPUs (AMD EPYC), summing to 45 s.", "r²SCAN+SOC single point with band energies (12 atoms, 75 k-points, with a search for the band edges over many further k-points): 8 s on 16 vCPUs (AMD EPYC).", "Together these used 11 vCPU-minutes.", "Of these, the runs added for a hybrid functional (methods run: HSE06) used 4.5 vCPU-minutes.", "Of these, the runs added for a study of the band edges with spin–orbit coupling (methods run: r²SCAN, r²SCAN+SOC) used 6.5 vCPU-minutes.", "A calculation may also rest on runs that weren't added for it."]}}